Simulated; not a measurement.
{"formula": "SrTbCuTe3", "space_group": "Cmcm", "property": "refractive index and optical absorption", "method": {"name": "r²SCAN+rVV10 by independent particles, moved to HSE06's gap, without excitons, local fields, phonons or spin–orbit coupling", "program": "our DFT code", "known_error": "We have no test with 4f electrons held in the core, and in our tests on 54 other crystals with direct gaps over 1.2 eV, it missed the refractive index measured below the gap by 3% on average."}, "notes": ["If p, d or f levels of Te form a band edge, spin–orbit coupling mixes them, which can brighten a weak or forbidden transition, though not one that parity forbids, and can shrink the spread between polarisations. The 4f electrons of Tb are held in the core, so every transition from or to them is missing, and the real crystal can absorb light below these onsets.", "The onsets share the error of HSE06's gap. In our tests on 80 compounds of Cu or Ag, HSE06 missed the measured gap by 0.35 eV on average, and was usually too narrow.", "Coordinates of k are in the reciprocal axes of the conventional cell.", "The remaining notes are on the crystal's structure and ground state.", "Tb is calculated as trivalent, with its 4f electrons held in the core, so their moment and levels are left out. Its PAW file is pslibrary's, regenerated with an added f projector that was set by agreement with VASP.", "r²SCAN+rVV10 puts Cu's and Ag's filled d levels too high, so such a compound's gap is typically 0.6 to 1.1 eV too narrow, and can close.", "With spin–orbit coupling a gap in r²SCAN+rVV10 is usually too narrow, so it needn't be nearer the real one than the gap without.", "The ground state's values with spin–orbit coupling are our DFT code's without it, plus the changes that VASP finds in r²SCAN, since our DFT code can't add it with our PAW files that hold 4f electrons in the core."], "caution": "Some of these results are doubtful; see the notes after them.", "structure": {"cell": {"a": 4.325, "b": 14.43, "c": 11.316}, "sites": [["Sr", "4c", 0, 0.2461, 0.25], ["Tb", "4a", 0, 0, 0], ["Cu", "4c", 0, 0.5295, 0.25], ["Te", "4c", 0, 0.9213, 0.25], ["Te", "8f", 0, 0.3586, 0.5665]], "relaxed_in": "r²SCAN+rVV10", "starting_structure": "a calculated one from the Open Quantum Materials Database"}, "values": {"refractive_index_at_long_wavelengths": 2.87, "electronic_permittivity": 8.26, "refractive_index_at_589_nm": 3.32, "refractive_index_at_589_nm_by_polarisation": {"along a": 3.28, "along b": 3.33, "along c": 3.34}, "birefringence_at_long_wavelengths": 0.078, "birefringence_at_589_nm": 0.058, "abbe_number": null, "onset_of_direct_absorption_at_1_per_μm_eV": 1.79, "onset_above_band_gap_eV": 0.63, "onset_of_direct_absorption_at_10_per_μm_eV": 2.85, "direct_absorption_at_589_nm_per_μm": 2.6, "efficiency_of_an_ideal_solar_cell_0.5_μm_thick_by_direct_absorption_percent": 17.7}, "ground_state": {"method": "r²SCAN+rVV10", "program": "our DFT code", "energy_above_hull_meV_per_atom": 0, "magnetic_order_without_4f_moments": "none"}, "notes_on_the_results": {"notes": ["Every transition is moved up by 0.39 eV, which makes the least direct gap 1.46 eV, as in HSE06. The band gap in HSE06 is 1.16 eV, and without phonons nothing is absorbed between the two.", "The transition across r²SCAN+rVV10's least direct gap, at the zone-boundary point k = (0, 1, 0), is weak: its Kane energy 2|p|²/m is 0.02 eV, as a mean over polarisations (0.00 along a, 0.00 along b and 0.06 along c). The first transition at that point whose mean Kane energy is 1 eV or more lies 1.46 eV higher.", "Direct absorption that is under 1 per μm, but can still matter in a thick piece, begins at the least direct gap of 1.46 eV.", "Some polarisation reaches 1 per μm at 1.56 eV, and at 2.29 eV all of them do, a spread of 0.72 eV. By axis, it is first reached at 1.56 eV along a, 1.81 eV along b and 2.29 eV along c.", "Up to 8 eV, the mean ε₂, smoothed by 0.1 eV, has peaks of 13 at 3.4 eV and 9.6 at 5.6 eV.", "Light of 589 nm lies above the direct gap, so the index there is the real part of a complex one, which we haven't tested and which can change fast with the wavelength. The mean index rises by 0.3036 from 656 to 486 nm, for an Abbe number of 7.6, which doesn't count, since the crystal absorbs at or near those wavelengths.", "Sunlight (AM1.5G) offers 42.0 mA/cm² above the band gap of 1.16 eV, of which a film 500 nm thick on a mirror, with no reflection at its front, absorbs 22.6 by direct transitions. With only the radiative loss of a perfect absorber with that gap, a film's efficiency would be 17.7%. With so indirect a gap a real film also absorbs with a phonon's help, as silicon does, and could be far more efficient.", "Spin–orbit coupling, which is left out, narrows the least direct gap by an estimated 0.18 eV, and may move the onsets by as much. The absorption at 589 nm could then be much stronger.", "The remaining notes are on the crystal's structure and ground state.", "The ground state's band edges weren't searched for again with spin–orbit coupling, so its gap with that may be too wide."]}, "run_times": {"this_property": ["Our DFT code, HSE06 single point with band energies (12 atoms, 81 k-points, bands at 3 k-points): 3.5 min on 16 vCPUs (AMD EPYC).", "Our DFT code, HSE06 single point (12 atoms, 81 k-points): 4.7 min on 16 vCPUs (Intel Xeon).", "Our DFT code, r²SCAN+rVV10 single point with independent-particle optics (12 atoms, 96 k-points, 171 bands, k·p interpolation between the k-points): 3.8 min on 4 vCPUs (Intel Xeon).", "Our DFT code, r²SCAN+rVV10 single point with independent-particle optics (12 atoms, 96 k-points, 1 k-point for the optics, 40 empty bands): 84 s on 4 vCPUs (Intel Xeon).", "Together these used 2.5 vCPU-hours."]}}